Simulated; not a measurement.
{"material": "amorphous Ti₀.₉Sc₀.₁O₁.₉₅ on monolayer WSe₂", "family": "amorphous insulators on monolayer channels", "design": {"channel": "WSe2", "host": "Ti", "guest": "Sc", "share": 0.1, "nitrogen": 0}, "what": "one periodic stack of amorphous Ti₀.₉Sc₀.₁O₁.₉₅ and monolayer WSe₂, with two interfaces", "formula": "Sc4Ti38W12H8O86Se24", "method": "A stack is periodic, with one perfect trigonal prismatic sheet of 12 formula units between the two faces of a film of the insulator. The film was melted and quenched alone by the learned potential PET-MAD, with every mass set to 25 u, and four hydrogens on each face, which extra anions balance (two H₂O in an oxide). Restraints kept it within 21 Å, the anions apart, and each hydrogen on an anion near its face. That potential, with D3's dispersion, laid the sheet on the film and set the stack's height. Then r²SCAN+rVV10 relaxed its atoms for up to about eight steps at Γ, and r²SCAN at one other k-point lined up the sheet and the film's middle by the potentials at their atoms. The insulator's edges are medians over 6 cells of the glass alone, which PET-MAD quenched and r²SCAN relaxed. They are from PBE0 with 1/ε∞ of exact exchange, in one snapshot of PET-MAD's zero-point and 300 K vibrations. The sheet is cut from the 2H crystal, as r²SCAN+rVV10 relaxes that. Its edges are the free sheet's in HSE06, each moved as spin–orbit coupling moves r²SCAN's. The code is our DFT code, but for the crystal, the spin–orbit shifts and the glass's ε∞, which are VASP's.", "check_against_measurements": {"summary": "This method failed its check, against 20 barriers for holes by photoemission on MoS₂ and WS₂ of one or more layers. A change of insulator was 1.31 eV off (root mean square), where 0.5 was allowed and predicting no change gives 1.28. The values were 1.0 eV off, and the worst, one each of TiO₂ and ZnO, 2.5 eV. Three changes of channel on silica were 0.95 eV off, against 0.57. Six conduction edges by internal photoemission were from 0.4 eV too low to 1.4 eV too high. These figures are from before hydrogen was tethered to the anions in the melt. The channel's gap, which the barrier for electrons subtracts, is unchecked, as are the density, the permittivity and the bonds.", "properties": {}}, "caveats": ["The barriers rest on the dipoles of the film's faces, which the potential and the assumed amount of hydrogen set, and the standard errors leave that out. The potential feels no long-range field, and nothing keeps a film unpolarised. So a stack's barriers are for the film's middle, between faces whose own can differ by 2 eV. An insulator that is grown on a sheet may meet it quite differently, and its screening of the sheet's gap isn't included.", "A stack has a gap if r²SCAN gives it over 0.3 eV at its one k-point. The others are averaged in, and the mean is unsound if they are the majority.", "By our own rule, a cell is partly crystallised if its cations' strongest Bragg peak is over half a perfect crystal's. Glassy ones have 0.15 to 0.4 of it, and some lie between.", "The hybrid's gaps of these glasses can miss those of real films by about 2 eV either way. Silica's is 9.9 eV against a measured 8.9 (Afanas'ev and Stesmans, 2000).", "The quick quench leaves defects in some films, such as molecules of water, or silicon with under four anions."], "this_stack": {"electron_barrier_ev": -0.134, "hole_barrier_ev": 3.137, "r2scan_gap_at_one_k_point_ev": 1.178}, "mean_of_all_stacks": {"electron_barrier_ev": -0.298, "hole_barrier_ev": 3.301, "percent_with_a_gap": 100.0}, "partly_crystallised": false, "strongest_bragg_peak_of_the_cations": 0.197, "closest_pair_across_without_hydrogen": {"atoms": "Se–O", "angstrom": 2.93}, "hydrogens_on_no_anion": 0, "quench_ps": 13.8, "structure_from_learned_potential": {"lattice_angstrom": [[11.424, 0.0, 0.0], [-5.712, 9.894, 0.0], [0.0, 0.0, 25.55]], "sites_fractional": [["W", 0.1635, 0.652, 0.061], ["Se", 0.831, 0.3188, 0.9961], ["Se", 0.8319, 0.3202, 0.1269], ["W", 0.3308, 0.986, 0.0617], ["Se", 0.9975, 0.6525, 0.9959], ["Se", 0.9973, 0.6526, 0.1257], ["W", 0.1638, 0.1521, 0.0617], ["Se", 0.8306, 0.8194, 0.9962], ["Se", 0.8315, 0.8197, 0.1264], ["W", 0.3306, 0.4856, 0.0618], ["Se", 0.9983, 0.1527, 0.9961], ["Se", 0.9978, 0.153, 0.1267], ["W", 0.4993, 0.8203, 0.0618], ["Se", 0.1649, 0.4856, 0.9962], ["Se", 0.1638, 0.4864, 0.1264], ["W", 0.4981, 0.3191, 0.062], ["Se", 0.1651, 0.9865, 0.9963], ["Se", 0.1637, 0.9851, 0.1264], ["W", 0.6647, 0.6527, 0.0617], ["Se", 0.3309, 0.3186, 0.9971], ["Se", 0.3308, 0.319, 0.1268], ["W", 0.8316, 0.9867, 0.0615], ["Se", 0.4977, 0.6532, 0.9976], ["Se", 0.4978, 0.6526, 0.1268], ["W", 0.6659, 0.1528, 0.062], ["Se", 0.3322, 0.8196, 0.9965], ["Se", 0.331, 0.8189, 0.1257], ["W", 0.831, 0.4854, 0.0612], ["Se", 0.4986, 0.1517, 0.9976], ["Se", 0.4978, 0.1523, 0.1268], ["W", 0.9976, 0.8195, 0.0611], ["Se", 0.6639, 0.4855, 0.9968], ["Se", 0.665, 0.4862, 0.1267], ["W", 0.9975, 0.319, 0.0614], ["Se", 0.665, 0.9863, 0.9965], ["Se", 0.6655, 0.9864, 0.1271], ["O", 0.0136, 0.2087, 0.664], ["Ti", 0.0912, 0.5108, 0.3878], ["Ti", 0.3092, 0.5974, 0.634], ["O", 0.4838, 0.9221, 0.6226], ["O", 0.2977, 0.8008, 0.5199], ["Ti", 0.9983, 0.8878, 0.3734], ["O", 0.8609, 0.5754, 0.778], ["O", 0.2716, 0.5799, 0.3799], ["O", 0.8247, 0.3704, 0.3975], ["O", 0.5384, 0.8997, 0.5069], ["Ti", 0.9545, 0.703, 0.4916], ["O", 0.4931, 0.4965, 0.902], ["O", 0.3345, 0.13, 0.3367], ["O", 0.405, 0.4492, 0.4844], ["O", 0.8691, 0.7682, 0.5289], ["O", 0.4417, 0.6852, 0.4487], ["O", 0.2927, 0.2095, 0.5491], ["O", 0.2208, 0.5202, 0.5182], ["Ti", 0.5562, 0.635, 0.8537], ["O", 0.027, 0.023, 0.4823], ["O", 0.1996, 0.9145, 0.6234], ["O", 0.9176, 0.3716, 0.6051], ["Ti", 0.7144, 0.3389, 0.4566], ["O", 0.915, 0.7099, 0.6348], ["Ti", 0.7054, 0.0117, 0.4563], ["O", 0.6474, 0.6249, 0.6569], ["Ti", 0.0507, 0.1629, 0.4359], ["O", 0.7646, 0.8543, 0.5967], ["O", 0.1201, 0.8821, 0.3268], ["Ti", 0.9098, 0.0216, 0.6479], ["O", 0.617, 0.6064, 0.5437], ["Ti", 0.4654, 0.3075, 0.6777], ["Ti", 0.7389, 0.6674, 0.6], ["O", 0.774, 0.9427, 0.699], ["O", 0.2937, 0.9945, 0.7337], ["O", 0.4306, 0.6791, 0.6828], ["Sc", 0.4799, 0.8439, 0.816], ["O", 0.9122, 0.518, 0.686], ["O", 0.3981, 0.421, 0.7055], ["O", 0.4997, 0.2588, 0.8853], ["O", 0.6151, 0.1236, 0.4613], ["Ti", 0.9052, 0.6847, 0.7071], ["O", 0.1697, 0.2763, 0.7509], ["O", 0.4889, 0.3671, 0.6123], ["O", 0.1739, 0.4659, 0.6828], ["O", 0.4672, 0.5283, 0.7958], ["Ti", 0.593, 0.5017, 0.4913], ["O", 0.4918, 0.7399, 0.8754], ["O", 0.4672, 0.1546, 0.6456], ["Sc", 0.6105, 0.8898, 0.5802], ["O", 0.2405, 0.2141, 0.4518], ["O", 0.7842, 0.525, 0.4742], ["Ti", 0.7977, 0.2125, 0.5668], ["O", 0.7837, 0.7253, 0.7448], ["Ti", 0.7693, 0.4088, 0.7493], ["O", 0.9938, 0.7839, 0.4268], ["O", 0.9279, 0.9143, 0.8059], ["Ti", 0.4654, 0.1607, 0.8242], ["O", 0.6037, 0.784, 0.781], ["O", 0.2603, 0.1802, 0.6695], ["O", 0.7859, 0.053, 0.5303], ["O", 0.5159, 0.6729, 0.3571], ["O", 0.2041, 0.6727, 0.6168], ["Ti", 0.3748, 0.695, 0.512], ["O", 0.0806, 0.2708, 0.5136], ["Ti", 0.2209, 0.0609, 0.4999], ["O", 0.0101, 0.9686, 0.683], ["O", 0.8589, 0.3274, 0.5028], ["Ti", 0.6778, 0.7744, 0.4017], ["Ti", 0.4205, 0.5329, 0.4047], ["O", 0.9975, 0.0451, 0.5819], ["O", 0.845, 0.2944, 0.7401], ["O", 0.8195, 0.8143, 0.3592], ["Ti", 0.0483, 0.41, 0.4891], ["Ti", 0.1854, 0.7938, 0.5737], ["Ti", 0.4361, 0.9835, 0.4808], ["O", 0.3716, 0.8702, 0.423], ["O", 0.3011, 0.0162, 0.8375], ["O", 0.2666, 0.3108, 0.8522], ["Sc", 0.9754, 0.3638, 0.6797], ["O", 0.0749, 0.3534, 0.422], ["Ti", 0.8846, 0.9465, 0.5322], ["Ti", 0.184, 0.9919, 0.6814], ["O", 0.5616, 0.3169, 0.4166], ["Ti", 0.2128, 0.8775, 0.7892], ["O", 0.05, 0.7674, 0.8403], ["O", 0.7545, 0.0916, 0.6251], ["Ti", 0.4748, 0.2279, 0.5712], ["O", 0.7837, 0.0519, 0.7993], ["O", 0.6382, 0.3919, 0.7063], ["O", 0.4457, 0.6912, 0.5751], ["O", 0.0572, 0.0694, 0.3789], ["O", 0.2738, 0.416, 0.6033], ["O", 0.0664, 0.5641, 0.4498], ["Ti", 0.2617, 0.3576, 0.5363], ["Ti", 0.9082, 0.5406, 0.6091], ["Ti", 0.6987, 0.1387, 0.7764], ["O", 0.0563, 0.5918, 0.332], ["O", 0.5997, 0.0623, 0.7195], ["Ti", 0.3808, 0.2319, 0.4066], ["O", 0.7449, 0.8637, 0.4653], ["Ti", 0.2028, 0.3104, 0.6821], ["O", 0.1245, 0.8761, 0.517], ["O", 0.3415, 0.8067, 0.3209], ["O", 0.6151, 0.9066, 0.3942], ["Ti", 0.8764, 0.7409, 0.814], ["O", 0.4169, 0.2486, 0.7742], ["O", 0.6091, 0.5935, 0.4262], ["Sc", 0.548, 0.6279, 0.7213], ["Ti", 0.5816, 0.0799, 0.6485], ["O", 0.0169, 0.6362, 0.55], ["Ti", 0.421, 0.7803, 0.3803], ["O", 0.6652, 0.2843, 0.7998], ["O", 0.1549, 0.7476, 0.2339], ["O", 0.3769, 0.0518, 0.5365], ["O", 0.2921, 0.7806, 0.795], ["O", 0.063, 0.8014, 0.7332], ["O", 0.5694, 0.3294, 0.5138], ["O", 0.637, 0.1944, 0.5773], ["O", 0.8705, 0.1178, 0.431], ["O", 0.7381, 0.6856, 0.8585], ["Ti", 0.1703, 0.7574, 0.3043], ["Ti", 0.7867, 0.9102, 0.7657], ["O", 0.3306, 0.0634, 0.4432], ["O", 0.3682, 0.3709, 0.3735], ["Ti", 0.3304, 0.3441, 0.786], ["O", 0.5444, 0.042, 0.8233], ["O", 0.7526, 0.499, 0.5874], ["H", 0.2575, 0.0344, 0.3341], ["H", 0.2281, 0.7746, 0.2093], ["H", 0.3182, 0.1826, 0.311], ["H", 0.7892, 0.3899, 0.3666], ["H", 0.4274, 0.2138, 0.9103], ["H", 0.0461, 0.6821, 0.8462], ["H", 0.324, 0.3686, 0.8802], ["H", 0.5191, 0.428, 0.8961]]}, "structure_after_r2scan": {"lattice_angstrom": [[11.424, 0.0, 0.0], [-5.712, 9.894, 0.0], [0.0, 0.0, 25.55]], "sites_fractional": [["W", 0.1627, 0.6237, 0.0627], ["Se", 0.8296, 0.2902, 0.9974], ["Se", 0.8304, 0.2912, 0.1283], ["W", 0.3292, 0.9579, 0.0633], ["Se", 0.9964, 0.6245, 0.9973], ["Se", 0.9955, 0.6234, 0.1278], ["W", 0.1627, 0.1236, 0.0631], ["Se", 0.8295, 0.791, 0.9976], ["Se", 0.8303, 0.7911, 0.1285], ["W", 0.3301, 0.4585, 0.0632], ["Se", 0.9964, 0.1239, 0.9975], ["Se", 0.9966, 0.1246, 0.1284], ["W", 0.4978, 0.7921, 0.0637], ["Se", 0.1636, 0.4576, 0.9973], ["Se", 0.163, 0.4577, 0.1283], ["W", 0.4969, 0.2909, 0.0631], ["Se", 0.1632, 0.9575, 0.9975], ["Se", 0.1624, 0.9574, 0.1287], ["W", 0.6632, 0.6243, 0.0633], ["Se", 0.3292, 0.2907, 0.9981], ["Se", 0.3298, 0.291, 0.1283], ["W", 0.8299, 0.9577, 0.0632], ["Se", 0.497, 0.6268, 0.9988], ["Se", 0.4968, 0.6243, 0.129], ["W", 0.6636, 0.124, 0.0633], ["Se", 0.3307, 0.7916, 0.9979], ["Se", 0.3296, 0.7907, 0.1279], ["W", 0.8296, 0.457, 0.0627], ["Se", 0.4966, 0.1233, 0.9982], ["Se", 0.4967, 0.1244, 0.1286], ["W", 0.9966, 0.7911, 0.063], ["Se", 0.6635, 0.4579, 0.9978], ["Se", 0.6636, 0.4574, 0.1284], ["W", 0.9968, 0.291, 0.0628], ["Se", 0.6633, 0.9574, 0.9977], ["Se", 0.6644, 0.9585, 0.1289], ["O", 0.0226, 0.2245, 0.6663], ["Ti", 0.0845, 0.5193, 0.3894], ["Ti", 0.317, 0.6138, 0.6336], ["O", 0.4802, 0.9348, 0.6205], ["O", 0.3037, 0.8089, 0.5169], ["Ti", 0.9924, 0.8958, 0.3701], ["O", 0.8106, 0.5612, 0.7748], ["O", 0.2721, 0.5888, 0.382], ["O", 0.8458, 0.3894, 0.397], ["O", 0.5438, 0.9098, 0.5075], ["Ti", 0.9655, 0.7227, 0.4905], ["O", 0.4999, 0.4829, 0.9042], ["O", 0.331, 0.142, 0.3335], ["O", 0.4062, 0.4622, 0.4879], ["O", 0.8796, 0.7837, 0.5309], ["O", 0.4506, 0.6974, 0.4486], ["O", 0.2916, 0.2177, 0.5472], ["O", 0.2225, 0.533, 0.5203], ["Ti", 0.5571, 0.6255, 0.859], ["O", 0.0337, 0.0372, 0.4842], ["O", 0.1888, 0.9279, 0.6101], ["O", 0.9207, 0.3798, 0.6056], ["Ti", 0.7222, 0.3547, 0.455], ["O", 0.924, 0.7192, 0.6347], ["Ti", 0.7076, 0.0207, 0.4571], ["O", 0.677, 0.6296, 0.6638], ["Ti", 0.0548, 0.1749, 0.4367], ["O", 0.7693, 0.8636, 0.5991], ["O", 0.1216, 0.8942, 0.3259], ["Ti", 0.9316, 0.0375, 0.6517], ["O", 0.6252, 0.6197, 0.5457], ["Ti", 0.4636, 0.3196, 0.6739], ["Ti", 0.7511, 0.6811, 0.601], ["O", 0.7987, 0.9705, 0.7023], ["O", 0.2663, 0.9615, 0.7232], ["O", 0.4447, 0.6915, 0.6801], ["Sc", 0.4643, 0.8317, 0.8183], ["O", 0.9008, 0.5182, 0.6865], ["O", 0.4111, 0.4381, 0.7051], ["O", 0.4761, 0.2339, 0.8835], ["O", 0.6189, 0.1306, 0.4614], ["Ti", 0.8747, 0.6779, 0.7071], ["O", 0.1806, 0.3045, 0.7523], ["O", 0.4961, 0.3785, 0.6081], ["O", 0.1754, 0.4853, 0.6819], ["O", 0.4812, 0.5339, 0.7967], ["Ti", 0.598, 0.5163, 0.4921], ["O", 0.4876, 0.7286, 0.8761], ["O", 0.4312, 0.1436, 0.6423], ["Sc", 0.6149, 0.9037, 0.5825], ["O", 0.2472, 0.2219, 0.4488], ["O", 0.7832, 0.5325, 0.4734], ["Ti", 0.7937, 0.2234, 0.5692], ["O", 0.7718, 0.74, 0.7483], ["Ti", 0.7556, 0.399, 0.7471], ["O", 0.9783, 0.7894, 0.4237], ["O", 0.9234, 0.9224, 0.8086], ["Ti", 0.4505, 0.1485, 0.8202], ["O", 0.5949, 0.7995, 0.7769], ["O", 0.265, 0.2089, 0.6667], ["O", 0.7872, 0.0637, 0.5326], ["O", 0.5161, 0.682, 0.3567], ["O", 0.2125, 0.6918, 0.6169], ["Ti", 0.3825, 0.7043, 0.5116], ["O", 0.0879, 0.284, 0.5131], ["Ti", 0.2251, 0.0738, 0.4956], ["O", 0.0376, 0.9832, 0.68], ["O", 0.8594, 0.3376, 0.5032], ["Ti", 0.6788, 0.7842, 0.4023], ["Ti", 0.4189, 0.5437, 0.4037], ["O", 0.0008, 0.063, 0.5824], ["O", 0.843, 0.2955, 0.7425], ["O", 0.8136, 0.8271, 0.3558], ["Ti", 0.0508, 0.4207, 0.4908], ["Ti", 0.1894, 0.7997, 0.5701], ["Ti", 0.439, 0.9906, 0.4789], ["O", 0.3719, 0.877, 0.4215], ["O", 0.283, 0.0044, 0.8284], ["O", 0.2726, 0.3126, 0.8519], ["Sc", 0.9732, 0.3728, 0.6821], ["O", 0.0783, 0.3658, 0.4235], ["Ti", 0.8875, 0.9591, 0.534], ["Ti", 0.2174, 0.0243, 0.6687], ["O", 0.5744, 0.3209, 0.4105], ["Ti", 0.1943, 0.8587, 0.7841], ["O", 0.0422, 0.7601, 0.8402], ["O", 0.7448, 0.1041, 0.6259], ["Ti", 0.473, 0.2364, 0.5673], ["O", 0.7798, 0.06, 0.8045], ["O", 0.6292, 0.3519, 0.697], ["O", 0.4533, 0.7043, 0.5752], ["O", 0.0548, 0.0752, 0.38], ["O", 0.2828, 0.4338, 0.6051], ["O", 0.0671, 0.577, 0.4511], ["Ti", 0.2672, 0.3725, 0.538], ["Ti", 0.9137, 0.5521, 0.6093], ["Ti", 0.6892, 0.1356, 0.7769], ["O", 0.0622, 0.6074, 0.3334], ["O", 0.5933, 0.0666, 0.7177], ["Ti", 0.3921, 0.2406, 0.4035], ["O", 0.7499, 0.8739, 0.4657], ["Ti", 0.2113, 0.3373, 0.6834], ["O", 0.1314, 0.8812, 0.507], ["O", 0.3446, 0.8157, 0.3195], ["O", 0.6172, 0.9162, 0.3951], ["Ti", 0.8771, 0.7482, 0.8132], ["O", 0.4075, 0.2424, 0.7693], ["O", 0.6096, 0.6019, 0.4267], ["Sc", 0.5585, 0.6427, 0.7241], ["Ti", 0.5702, 0.0915, 0.6486], ["O", 0.0211, 0.6456, 0.5487], ["Ti", 0.4208, 0.7867, 0.3786], ["O", 0.6505, 0.2754, 0.7985], ["O", 0.1551, 0.7589, 0.2338], ["O", 0.3789, 0.0612, 0.5327], ["O", 0.2792, 0.7676, 0.792], ["O", 0.0187, 0.7786, 0.7447], ["O", 0.5646, 0.3378, 0.5087], ["O", 0.6329, 0.2132, 0.5801], ["O", 0.8759, 0.1289, 0.4334], ["O", 0.7413, 0.693, 0.8593], ["Ti", 0.1733, 0.7704, 0.3036], ["Ti", 0.785, 0.9218, 0.7696], ["O", 0.3402, 0.0761, 0.44], ["O", 0.3772, 0.3834, 0.3746], ["Ti", 0.3378, 0.3517, 0.7864], ["O", 0.5299, 0.032, 0.8207], ["O", 0.7603, 0.5118, 0.5851], ["H", 0.2539, 0.0457, 0.3316], ["H", 0.2233, 0.7673, 0.2091], ["H", 0.3112, 0.1941, 0.309], ["H", 0.8033, 0.3884, 0.3642], ["H", 0.3934, 0.1967, 0.9037], ["H", 0.0654, 0.7604, 0.8765], ["H", 0.3277, 0.3614, 0.882], ["H", 0.5263, 0.4145, 0.8981]]}, "definitions": "The barrier for holes is the channel's valence edge less the insulator's, and that for electrons is the insulator's conduction edge less the channel's. By our own rule, the glass's valence edge passes over one filled level for every 20 anions, which in oxides usually puts it 0.2 to 0.7 eV under the highest, and with nitrogen can put it further. Its conduction edge passes over up to as many empty levels that are spread over fewer than ten atoms.", "run_times": ["r²SCAN and HSE06 on the channel in our DFT code, 2 runs (3 to 12 atoms): 24 to 45 s each on 16 vCPUs (AMD EPYC, Intel Xeon).", "melt, quench and vibrations of the glass with PET-MAD, 6 runs (106 atoms): 1,578 to 1,669 s each on 4 vCPUs (AMD EPYC).", "r²SCAN relaxation of the glass in our DFT code, 6 runs (106 atoms): 140 to 824 s each on 16 vCPUs (AMD EPYC, Intel Xeon).", "levels of the glass in our DFT code, once with HSE06 and twice with dielectric-dependent PBE0, 6 runs (106 atoms): 296 to 1,146 s each on 16 vCPUs (AMD EPYC, Intel Xeon).", "melt and quench of the film with PET-MAD, 16 runs (136 atoms): 1,655 to 2,268 s each on 4 vCPUs (AMD EPYC).", "relaxation of the sheet on the film with PET-MAD and D3, 16 runs (172 atoms): 374 to 688 s each on 4 vCPUs (AMD EPYC, Intel Xeon).", "r²SCAN+rVV10 relaxation of the stack in our DFT code, 16 runs (172 atoms): 77 to 213 s each on 16 vCPUs (AMD EPYC, Intel Xeon)."]}